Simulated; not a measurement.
{"formula": "EuZn2Sn2", "space_group": "P2_1/m", "property": "magnetic ground state among collinear orders", "method": {"name": "r²SCAN", "program": "dft", "known_error": "On compounds whose moments are Eu's in our tests, it told rightly whether a magnet has a net moment or is an antiferromagnet in 40 of 65, gave a net moment to 25 of the 51 antiferromagnets, and gave moments to all 6 that have no magnetic order. Its competing phases and elements may have used one too. Put on one zero, their energies agreed within 0.13 meV per atom in nine of ten, but about one magnetic run in fifty ended in another state."}, "notes": ["The moments are spins alone, and a site's is that within a sphere whose radius is about 0.4 of its atom's shortest bond.", "The values with spin–orbit coupling rest on a further run, with no atom moved and the spins started along c. All the others leave it out.", "r²SCAN puts Eu's filled 4f levels too high, which narrows the gap of a compound of divalent Eu or closes it, and its volume can be 5% too small.", "r²SCAN can choose the wrong magnetic order in a metal."], "caution": "Some of these results are doubtful; see the notes after them.", "structure": {"cell": {"a": 4.664, "b": 4.506, "c": 11.212, "beta": 90.95}, "sites": [["Eu", "2e", 0.2264, 0.25, 0.2474], ["Zn", "2e", 0.2501, 0.25, 0.6386], ["Zn", "2e", 0.7987, 0.25, 0.9978], ["Sn", "2e", 0.2976, 0.25, 0.8694], ["Sn", "2e", 0.7471, 0.25, 0.5032]], "relaxed_in": "r²SCAN", "starting_structure": "a calculated one from the Materials Project"}, "values": {"magnetic_order": "antiferromagnetic", "kind_of_order_is_decided_in_this_method": false, "net_moment_μB_per_formula_unit": 0.0, "site_moments_μB": {"Eu": [6.92, -6.92]}, "with_spin_orbit": {"sizes_of_spin_moments_μB": {"Eu": 6.88}}, "without_it_on_the_same_k_points": {"sizes_of_spin_moments_μB": {"Eu": 6.91}}, "list_of_orders": [{"order": "the ground state's order (spins opposed in none of the Eu–Eu pairs at 4.51 Å, none at 4.66 Å, none at 6.32 Å and 1/3 at 6.48 Å)", "energy_meV_per_magnetic_atom": -1.9}, {"order": "spins opposed in none of the Eu–Eu pairs at 4.51 Å, none at 4.66 Å, all at 6.32 Å and 1/3 at 6.48 Å", "energy_meV_per_magnetic_atom": -1.0}, {"order": "parallel spins", "energy_meV_per_magnetic_atom": 0}, {"order": "spins opposed in all of the Eu–Eu pairs at 4.51 Å, none at 4.66 Å, half at 6.32 Å and 5/6 at 6.48 Å", "energy_meV_per_magnetic_atom": 0.3}]}, "ground_state": {"method": "r²SCAN", "program": "dft", "energy_above_hull_meV_per_atom": 11}, "notes_on_the_results": {"notes": ["By their coarse meshes of k-points, the list's energies can be several meV off.", "The magnetic order is undecided, since the lowest states are too close to rank with confidence. One of them has a net moment of 7.0 μB per formula unit, and the values are for another. Spins are parallel out to 6.32 Å, and opposed in 1/3 of the Eu–Eu pairs at 6.48 Å and in none at 6.54 Å. The spins form (001) layers 5.7 Å apart, two up and two down.", "This is the lowest state found from 17 collinear starts. The list's distances and energies, per Eu, are from rougher runs with fewer k-points, on one structure close to the final one. With the two compared states relaxed and with the full k-points, this state lies 1.7 meV per Eu below parallel spins. The list leaves out further states, from +1.2 up."]}}